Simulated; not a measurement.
{"subject": "Segregation of Ni in place of Al to the Σ3 (112)[1-10] symmetric tilt boundary of IrAl (CsCl type)", "series": ["Guests in place of Al at the Σ3 (112)[1-10] symmetric tilt boundary of IrAl (CsCl type), in which the guest changes", "Ni in place of Al at the grain boundaries of IrAl (CsCl type), in which the boundary changes"], "method": "Plane-wave PAW r²SCAN, at a cutoff of 570 eV, with no spin–orbit coupling, zero-point energy or entropy. The periodic cell has 160 sites and one guest for every 0.88 nm² of the boundary, 9.9 Å from its images. Its size is fixed, and its second boundary, whose atoms are held, is 12.4 Å away. The learned potential PET-MAD proposed forms at the boundary from 30 starts. r²SCAN relaxed 3 of those forms, mostly the likeliest to be lowest. The perfect crystal, in a cell of 128 sites, was searched likewise. Throughout, the perfect crystal included, the guest replaces one Al atom. It may prefer another sort of site, which isn't compared here. A guest beside a vacancy wasn't tried, and a large one may lie lower there. Relaxations ran to 0.015 eV/Å, looser than the program's default, on 4 k-points with a Gaussian smearing of 0.25 eV. Each energy is a single point on 27 k-points, at a smearing of 0.15 eV, with a search for lower electronic states, extrapolated to no smearing. In those the program solves a few k-points and interpolates to the rest, which isn't its default, and the search's trials take a coarser mesh. The other cells' meshes are about as dense. The other methods are such single points on r²SCAN's lowest structures, scaled to their own volume of IrAl: PBEsol (360 eV, lengths × 0.9984) and RPBE (360 eV, lengths × 1.0128). Neighbours are an element's atoms up to 1.25 times as far as its nearest. A segregation energy is a form's energy less that of the guest's lowest form in the perfect crystal, so a negative one means that the boundary binds it. Whether the guest would dissolve or precipitate isn't tested.", "known_errors": "In our tests on 6 cases in conducting compounds, twice the area moved the lowest segregation energy by 0.03 eV on average (3% of the mean size, and at most 0.05 eV), and the change in the work of separation by 0.02 eV on average (2% of the mean size, and at most 0.03 eV). Harder searches on other potentials found a form over 0.05 eV lower, in the bulk or at the boundary, in 1 of 20 random cases, and on the faces in 1 of 20. The wider cells were of NiAl, RuAl and TiN, the searches were in those, ZrN and TaN, and neither had a silicide or an antisite. Perfect IrAl is barely stable against vacancies, and in r²SCAN slightly unstable. ", "lab_check": "Too few measurements could be compared to pass or fail our segregation energies in conducting compounds. Against the only one, a loosely measured free energy in NiAl, r²SCAN bound the guest too strongly, by 438% of the measured size.", "clean_boundary": {"method": "r²SCAN", "crystal": "CsCl type", "sigma": 3, "disorientation_deg": 60.0, "energy_J_m2": 0.603, "excess_volume_A": 0.17, "work_of_separation_J_m2": 4.16, "roomiest_hole_radius_A": 1.9, "roomiest_hole_radius_in_the_bulk_A": 1.67, "repeat_in_coincidence_cells": 1, "found_by": "A search of 1,282 trials on interatomic potentials, ranked by the learned PET-MAD, varied the grains' slide, the boundary's number of atoms and its repeat, at the crystal's composition. r²SCAN relaxed the lowest candidates, and this is the lowest of those that ended soundly, or the simplest that ties with it."}, "in_the_perfect_crystal": [{"form": "in place of Al", "r²SCAN": {"site_without_the_guest": {"neighbours": "8 Ir at a mean 2.59 Å and 6 Al at a mean 2.99 Å", "Voronoi_volume_A3": 13.4}, "guest_to_neighbours_A": {"Ir": [2.61, 2.61, 2.61, 2.61, 2.61, 2.61, 2.61, 2.61], "Al": [2.95, 2.95, 2.95, 2.95, 2.95, 2.95]}, "guest_Voronoi_volume_A3": 13.5, "largest_move_of_the_host_A": 0.04, "guest_Bader_charge_e": 0.29, "guest_Hirshfeld_moment_muB": 0.75}, "PBEsol": {"guest_Hirshfeld_moment_muB": 0.0}, "RPBE": {"guest_Hirshfeld_moment_muB": 0.01}}], "at_the_boundary": [{"form": "in place of Al, 1.3 Å from the plane", "such_places_per_nm2": 9.11, "r²SCAN": {"site_without_the_guest": {"neighbours": "7 Ir at a mean 2.60 Å and 6 Al at a mean 2.94 Å", "Voronoi_volume_A3": 13.9}, "guest_to_neighbours_A": {"Al": [2.35, 2.88, 2.88], "Ir": [2.58, 2.65, 2.67, 2.67, 2.67, 2.68, 2.78]}, "guest_Voronoi_volume_A3": 13.9, "largest_move_of_the_host_A": 0.12, "guest_Bader_charge_e": -0.09, "guest_Hirshfeld_moment_muB": 0.27, "segregation_energy_eV": -0.37}, "PBEsol": {"guest_Hirshfeld_moment_muB": 0.0}, "RPBE": {"guest_Hirshfeld_moment_muB": 0.0}}, {"form": "in place of Al, 2.5 Å from the plane (the tightest site)", "such_places_per_nm2": 9.11, "r²SCAN": {"site_without_the_guest": {"neighbours": "8 Ir at a mean 2.60 Å and 6 Al at a mean 3.00 Å", "Voronoi_volume_A3": 13.5}, "guest_to_neighbours_A": {"Ir": [2.57, 2.57, 2.59, 2.62, 2.63, 2.64, 2.64, 2.67], "Al": [2.88, 2.88, 3.0, 3.0, 3.01, 3.02]}, "guest_Voronoi_volume_A3": 13.6, "largest_move_of_the_host_A": 0.05, "guest_Bader_charge_e": 0.31, "guest_Hirshfeld_moment_muB": 0.85, "segregation_energy_eV": 0.26}}, {"form": "in place of Al, on the plane (the roomiest site)", "such_places_per_nm2": 4.56, "r²SCAN": {"site_without_the_guest": {"neighbours": "8 Ir at a mean 2.65 Å and 6 Al at a mean 3.04 Å", "Voronoi_volume_A3": 14.3}, "guest_to_neighbours_A": {"Ir": [2.61, 2.66, 2.67, 2.67, 2.7, 2.7, 2.71, 2.71], "Al": [2.92, 2.92, 2.94, 2.94, 3.08, 3.08]}, "guest_Voronoi_volume_A3": 14.4, "largest_move_of_the_host_A": 0.12, "guest_Bader_charge_e": 0.33, "guest_Hirshfeld_moment_muB": 0.91, "segregation_energy_eV": 0.51}}], "lowest_form": {"segregation_energy_eV": {"r²SCAN": -0.37, "PBEsol": -0.35, "RPBE": -0.34}, "agreement": "The methods agree on the sign. In r²SCAN, PBEsol and RPBE the boundary binds the guest. They span 0.03 eV, or 8% of the largest."}, "cohesion": {"method": "The cell is parted at a cut whose work is within 3% of the least that was found for the clean boundary, by 13 Å of vacuum, with a dipole correction, and relaxed. The change in the work of separation is the guest's energy on the faces less that in its lowest form at the boundary (Rice and Wang's measure), so a positive one strengthens it and a negative one embrittles it. This is ideal brittle parting, with no plasticity, and it matters only as far as the guest gathers there. r²SCAN relaxed 3 of the potential's forms on the faces.", "lab_check": "Too few measurements could be compared to pass or fail our changes to cohesion in conducting compounds. r²SCAN had the right sign for 0 of 2 guests that mechanical tests find to strengthen NiAl's boundaries, or for 2 of 2 with the guest left where the cut finds it. No other compound was checked.", "with_the_guest_in_its_lowest_form_on_or_just_under_either_face": {"form": "in place of Al, 1.0 Å beneath the outermost plane of a face that ends in Al and Ir, though open to the vacuum", "r²SCAN": {"site_without_the_guest": {"neighbours": "7 Ir at a mean 2.62 Å and 5 Al at a mean 3.00 Å"}, "guest_to_neighbours_A": {"Ir": [2.46, 2.46, 2.53, 2.65, 2.73, 2.73, 2.83], "Al": [2.76, 2.76, 3.11, 3.12, 3.13]}, "largest_move_of_the_host_A": 0.08, "guest_Bader_charge_e": 0.22, "guest_Hirshfeld_moment_muB": 0.38, "change_in_work_function_eV": 0.06, "segregation_energy_eV": 0.64}, "PBEsol": {"guest_Hirshfeld_moment_muB": 0.0}, "RPBE": {"guest_Hirshfeld_moment_muB": 0.0}, "change_in_work_of_separation_eV_per_guest": {"r²SCAN": 1.0, "PBEsol": 0.96, "RPBE": 0.89}, "at_this_coverage": {"r²SCAN": {"J_m2": 0.18, "percent_of_the_clean_work": 4.4}}, "agreement": "The methods agree on the sign. In r²SCAN, PBEsol and RPBE it raises the work of separation of the boundary. They span 0.11 eV, or 11% of the largest."}, "with_the_guest_left_where_that_cut_finds_it": "the same form"}, "structure": {"about": "The lowest form at the boundary, relaxed in r²SCAN, in Å, from the guest outwards. The boundary is normal to z.", "cell": [[8.467, 5.185, 0.0], [-8.467, 5.185, 0.0], [0.0, 0.0, 24.784]], "atoms": "Ni 0.00 0.00 0.00; Al 0.00 -0.03 2.35; Ir 0.00 -2.57 -0.24; Ir 0.00 2.63 -0.25; Ir 2.21 -0.94 1.17; Ir 2.10 0.90 -1.40; Ir -2.09 0.90 -1.40; Ir -2.21 -0.95 1.17; Ir 0.00 -0.84 -2.65; Al 2.08 1.66 1.10; Al -2.08 1.66 1.10; Al 2.08 -1.67 -1.33; Al -2.09 -1.67 -1.33; Al 0.00 1.73 -2.60; Ir 0.00 2.59 2.47; Ir 0.00 -2.61 2.50; Al 4.22 0.01 -0.21; Al -4.22 0.01 -0.21; Al 2.10 -3.50 1.13; Al -2.11 -3.50 1.13; Ir -2.10 0.86 3.64; Ir 2.11 0.86 3.64; Al -2.12 3.48 -1.36; Al 2.12 3.48 -1.36; Al 0.00 -3.43 -2.61; Al 2.11 0.03 -3.82; Al -2.11 0.03 -3.82; Al -2.12 -1.72 3.62; Al 2.12 -1.72 3.62; Al 4.24 -0.02 2.46; Al -4.24 -0.02 2.46; Ir 0.00 -0.85 4.89; Ir 4.24 -2.58 -0.23; Ir -4.24 -2.58 -0.23; Ir 4.23 -0.85 -2.64; Ir -4.23 -0.85 -2.64; Ir 2.13 -2.57 -3.84; Ir -2.13 -2.57 -3.84; Ir 0.00 4.35 -2.65; Ir 2.12 2.63 -3.86; Ir -2.12 2.63 -3.86; Ir 0.00 0.90 -5.07; Al 0.00 1.73 4.86; Al 0.00 -5.18 -0.20; Al -4.22 1.74 -2.60; Al 4.22 1.74 -2.60; Al 0.00 -1.69 -5.04; Al -2.11 3.46 3.62; Al 2.12 3.46 3.62; Ir -4.22 2.58 2.49; Ir 4.22 2.58 2.49; Al 0.00 5.17 2.46; Al 0.00 -3.45 4.87; Al 0.00 3.49 -5.06; Al -2.11 0.02 6.08; Al 2.11 0.02 6.08; Ir 6.34 -0.90 1.13; Ir -6.35 -0.90 1.13; Ir 4.23 -0.86 4.91; Ir -4.23 -0.86 4.91; Ir 0.00 4.33 4.91; Ir 6.34 0.88 -1.40; Ir -6.34 0.88 -1.40; Ir 0.00 -4.29 -5.06; Ir 4.23 0.89 -5.06; Ir -4.23 0.89 -5.06; Al -4.22 1.73 4.87; Al 4.22 1.73 4.87; Ir 2.11 -0.83 -6.28; Ir -2.12 -0.83 -6.28; Al 4.23 -1.70 -5.06; Al -4.23 -1.70 -5.06; Al 2.11 1.76 -6.29; Al -2.12 1.76 -6.29; Ir -2.12 -2.58 6.10; Ir 2.12 -2.58 6.10; Ir -2.12 2.61 6.11; Ir 2.11 2.61 6.11; Ir 6.34 0.86 3.66; Ir -6.34 0.86 3.66; Ir 0.00 0.88 7.32; Al 6.35 0.03 -3.83; Al -6.35 0.03 -3.83; Al 2.12 -3.42 -6.29; Al -2.12 -3.42 -6.29; Al 0.00 -1.71 7.31; Al 0.00 0.04 -7.51; Ir 0.00 -2.55 -7.48; Ir 0.00 2.63 -7.49; Al 0.00 3.48 7.32; Ir 0.00 -4.30 7.32; Ir 4.23 0.88 7.32; Ir -4.23 0.88 7.32; Al 4.23 0.04 -7.51; Al -4.23 0.04 -7.51; Al 4.23 -1.71 7.32; Al -4.23 -1.71 7.32; Al 6.35 0.02 6.09; Al -6.35 0.02 6.09; Ir 2.11 -0.84 8.54; Ir -2.12 -0.84 8.54; Ir 4.23 -2.56 -7.48; Ir -4.24 -2.56 -7.48; Ir 6.35 -0.83 -6.29; Ir -6.35 -0.83 -6.29; Al 2.12 1.75 8.55; Al -2.12 1.75 8.55; Ir 2.11 0.91 -8.74; Ir -2.12 0.91 -8.74; Al 0.00 -5.14 -7.51; Al 2.11 -1.69 -8.76; Al -2.12 -1.69 -8.76; Al -2.12 -3.43 8.55; Al 2.12 -3.43 8.55; Al 2.12 3.50 -8.76; Al -2.12 3.50 -8.77; Al 0.00 0.03 9.77; Ir 0.00 -0.81 -9.89; Ir 0.00 -2.56 9.74; Al 0.00 1.79 -9.93; Ir 0.00 2.62 9.74; Al 0.00 -3.39 -9.93; Al 4.23 0.03 9.77; Al -4.23 0.03 9.77; Ir 6.35 -0.84 8.54; Ir -6.35 -0.84 8.54; Ir 4.23 -0.81 -9.89; Ir -4.23 -0.81 -9.89; Ir 0.00 4.37 -9.89; Ir 6.35 0.91 -8.74; Ir -6.35 0.91 -8.74; Ir 4.23 -2.56 9.74; Ir -4.23 -2.56 9.74; Al 4.23 1.79 -9.93; Al -4.23 1.79 -9.93; Al 0.00 -5.15 9.77; Ir 2.12 0.91 11.00; Ir -2.12 0.91 11.00; Al 2.12 -1.69 11.03; Al -2.12 -1.69 11.03; Al 2.12 0.08 -11.26; Al -2.12 0.08 -11.26; Ir 2.12 -2.51 -11.26; Ir -2.12 -2.51 -11.26; Al 2.12 3.49 11.03; Al -2.12 3.49 11.03; Ir 2.12 2.67 -11.26; Ir -2.12 2.67 -11.26; Ir 0.00 -0.81 12.16; Al 0.00 1.79 12.19; Al 0.00 -3.39 12.19; Ir 6.35 0.91 11.00; Ir -6.35 0.91 11.00; Ir 4.23 -0.81 12.16; Ir -4.23 -0.81 12.16; Ir 0.00 4.37 12.16; Al 6.35 0.08 -11.26; Al -6.35 0.08 -11.26; Al 4.23 1.79 12.19; Al -4.23 1.79 12.19"}, "run_times": ["relaxations with the learned potential PET-MAD, which propose the guest's sites, 3 runs (128 to 160 atoms): 44 to 91 s each on 16 vCPUs (AMD EPYC, Intel Xeon).", "r²SCAN relaxation, 4 runs (128 to 160 atoms): 139 to 792 s each on 8 vCPUs (AMD EPYC, Intel Xeon).", "r²SCAN single point, with a search for lower electronic states, in the DFT code (128 atoms): 34 s on one H200.", "r²SCAN single point, with a search for lower electronic states, in the DFT code (128 atoms): 891 s on 16 vCPUs (Intel Xeon).", "PBEsol stresses of the perfect crystal, for its lattice, in the DFT code (2 atoms): 8 s on 16 vCPUs (AMD EPYC).", "PBEsol single point, with a search for lower electronic states, in the DFT code, 3 runs (128 to 160 atoms): 130 to 219 s each on 16 vCPUs (AMD EPYC).", "RPBE stresses of the perfect crystal, for its lattice, in the DFT code (2 atoms): 8 s on 16 vCPUs (AMD EPYC).", "RPBE single point, with a search for lower electronic states, in the DFT code, 3 runs (128 to 160 atoms): 102 to 355 s each on 16 vCPUs (AMD EPYC, Intel Xeon, Intel Xeon 6975P-C).", "r²SCAN relaxation, 5 runs (160 atoms): 464 to 1,016 s each on 16 vCPUs (AMD EPYC, Intel Xeon, Intel Xeon 6975P-C).", "r²SCAN single point, with a search for lower electronic states, in the DFT code, 4 runs (160 atoms): 49 to 74 s each on one H100.", "r²SCAN single point, with a search for lower electronic states, in the DFT code, 3 runs (160 atoms): 545 to 989 s each on 32 vCPUs (AMD EPYC).", "PBEsol single point, with a search for lower electronic states, in the DFT code, 2 runs (160 atoms): 20 to 26 s each on one H100.", "RPBE single point, with a search for lower electronic states, in the DFT code, 2 runs (160 atoms): 22 to 27 s each on one H100.", "r²SCAN relaxation (160 atoms): 16 s on one H200.", "r²SCAN relaxation, 2 runs (160 atoms): 17 to 32 s each on one H100.", "PBEsol single point, with a search for lower electronic states, in the DFT code (160 atoms): 28 s on one H200.", "RPBE single point, with a search for lower electronic states, in the DFT code (160 atoms): 24 s on one H200."]}